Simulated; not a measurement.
{"formula": "CsH2Br3", "space_group": "C2/c", "property": "band gap under pressure", "method": {"name": "r²SCAN+rVV10, from cells of slightly less and more volume with the shape and atoms relaxed, at 0 K", "program": "dft", "known_error": "In our tests of r²SCAN on nine mostly stiff crystals without moments, the gap's dE/d ln V was on average 1.0 eV from the measured one and its dE/dP 7 meV per GPa, though a soft crystal's error per GPa can be many times that."}, "notes": ["The remaining notes are on the crystal's structure and ground state.", "The gap of a halide in r²SCAN+rVV10 is typically 25 to 35% too narrow, by our tests."], "caution": "Some of these results are doubtful; see the notes after them.", "structure": {"cell": {"a": 11.903, "b": 8.458, "c": 7.707, "beta": 122.96}, "sites": [["Cs", "4e", 0, 0.2122, 0.25], ["H", "8f", 0.126, 0.3649, 0.7519], ["Br", "4e", 0, 0.7876, 0.25], ["Br", "8f", 0.2094, 0.4822, 0.7153]], "relaxed_in": "r²SCAN+rVV10", "starting_structure": "a guess, made by putting other elements into another crystal's structure, and relaxing or resizing it with learned potentials"}, "values": {"gap_slope_with_pressure_meV_per_GPa": 16.4, "gap_slope_with_log_volume_eV": -0.17, "least_direct_gap_slope_with_log_volume_eV": -0.17, "hydrostatic_bulk_modulus_GPa": 10.1}, "ground_state": {"method": "r²SCAN+rVV10", "program": "dft", "energy_above_hull_meV_per_atom": 0, "band_gap_eV": 5.09, "magnetic_order": "none"}, "notes_on_the_results": {"notes": ["With 2% less and more volume (steps of 0.02 in ln V), and the shape and atoms relaxed, the pressure changes by +0.22 and −0.19 GPa, which is a bulk modulus of 10.1 GPa. Each 1% of volume changes a by 0.25%, b by 0.20% and c by 0.17%, and the angles too.", "The r²SCAN+rVV10 gap changes by +2 meV when squeezed and by −4 meV when stretched, so dE/d ln V is −0.17 eV and dE/dP is 16.4 meV per GPa.", "The gap stays direct, so the least direct gap has nearly the same slope.", "A slope of under 1 eV in the volume is within the method's error, so even its sign is unsure.", "The remaining notes are on the crystal's structure and ground state.", "The crystal's relaxation moved far from the starting structure."]}, "run_times": {"this_property": ["r²SCAN+rVV10 relaxation in a fixed cell, 9 runs (12 atoms, 5×5×5 k-mesh): from 8 s (1 step) to 17 s (2 steps) on 16 vCPUs, summing to 1.7 min.", "r²SCAN+rVV10 single point with band energies, 3 runs (12 atoms, bands at 47 k-points): from 7 s (36 k-points) to 9 s (3×3×3 k-mesh) on 16 vCPUs (Intel Xeon), summing to 25 s.", "Together these used 34 vCPU-minutes."]}}